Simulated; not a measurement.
{"title": "Diffusion of Ni through TiC, by C vacancies", "series": ["Guests in TiC, on the C site", "Ni in conducting carbides, on a non-metal's site"], "method": "Plane-wave PAW DFT in our DFT code, in a neutral periodic cell of the ideal crystal, of fixed size, at 0 K, with no zero-point energy or spin–orbit coupling. The learned potential PET-OMat-S 1.0 proposed starting structures, and gives none of the values. r²SCAN relaxed them with quicker settings: a 2×2×2 k-mesh, a smearing of 0.2 eV, coarser grids, larger cores for a host's late metals, and plane waves that fade out around 390 eV. r²SCAN's energies are single points at those structures, on a 6×6×6 mesh (interpolated from a coarser one) with that cutoff at 510 eV and a search for lower electronic and magnetic states, and are extrapolated from a smearing of 0.1 eV to none. PBEsol, RPBE and optB86b-vdW gave single points on the coarse mesh, with spin only where r²SCAN has moments and with those structures stretched to each one's own lattice, and take r²SCAN's correction for the mesh. HSE06 did likewise at r²SCAN's lattice, for r²SCAN's lowest form and highest saddle alone, though a hybrid on so coarse a mesh is unreliable in a conductor.", "search": "The potential found 10 forms and tried 70 paths between them. r²SCAN then made 14 relaxations, screened the saddles that could matter by single points, and made 6 climbing-image elastic bands, from bent starts. No saddle's vibrations were calculated. The search allows one vacancy, within 5.6 Å of the guest, and at most one host atom on a wrong site, so it leaves out clusters of vacancies. This is diffusion through the perfect lattice, while in a real film grain boundaries are often much faster.", "definitions": "The migration barrier is the highest saddle of the lowest path found on which the guest can travel without end, over the defect's lowest form. The pair has to travel as a whole, so the vacancy must also get round the guest, or leave it and come back. A binding energy is positive where the two attract. The activation energies are the highest saddle over the lone guest on its site, with and without the cost of making the vacancy, and hold at low temperature while few guests are paired. But where a vacancy costs less than the binding energy, most guests on these sites are paired in equilibrium, so the one with equilibrium vacancies counts from the pair, and equals the migration barrier. Clusters aren't allowed for. A guest that prefers another sort of site has to pay that difference too. A removed host atom goes to a reservoir at either of two limits. Each is where the host meets that pure element (hexagonal close-packed Ti; diamond) or, if that comes first, where the other element's vacancies cost nothing. Each method has its own limits, which are named as in r²SCAN. These are outer bounds, which ignore antisites, the host's other compounds and any that the guest would form. A relaxation volume is by how much the defect would swell a free crystal, and directions are on the conventional cell's three axes.", "known_errors": "Against measurements, the main method's activation energies with equilibrium vacancies, taken at a pure element's chemical potential or midway between the two and not at these records' narrower limits, were 51% off on average (2.25 eV, and at worst 101% too high, for Mo in MoSi₂) for 10 cases in TiC, ZrC, NbC, NiAl, MoSi₂, TiSi₂, CoSi₂ and TiN, and 9 were too high. That misses our mark for the values. The other functionals erred alike. The cell's size and the search's limits explain a part. The rest, which wasn't tested, is probably that real samples are off stoichiometry, and diffuse by clusters of defects or along boundaries. So diffusion in a real film may be many decades faster. The barrier wasn't checked apart from the other terms. In tests, a final mesh 1.6 times as dense moved 9 barriers by 0.01 eV on average (0.4% of their size, and 0.03 eV at most), and 21 vacancies' formation energies by 0.03 eV on average (1.4% of their size, and 0.13 eV at most). Cells of twice the size moved 14 barriers by 0.09 eV on average (3.0% of their size, and 0.39 eV at most), and 12 vacancies' formation energies by 0.07 eV on average (2.3% of their size, and 0.29 eV at most). VASP in our DFT code's place moved 7 barriers by 0.01 eV on average (0.3% of their size, and 0.02 eV at most), and 4 vacancies' formation energies by 0.01 eV on average (0.3% of their size, and 0.02 eV at most). The search can miss a lower path or form. Of 53 routes that a test searched again, twice as hard and with other potentials, 4 ended with a saddle or a resting form over 0.1 eV lower, and 2 with one that much higher, by up to 23% of the barrier. Binding energies are less sure in proportion. The denser mesh moved 7 of them by 0.03 eV on average (9% of their size, and 0.06 eV at most), and the larger cells moved 10 by 0.04 eV (10%, and 0.14 eV at most).", "host": {"name": "TiC", "structure": "rock salt", "space_group": "Fm-3m (225)", "r²SCAN lattice constants, Å": [4.328, 4.328, 4.328], "r²SCAN bulk modulus, GPa": 263, "supercell": "128 sites, at least 12.24 Å from their images", "formation energy, eV per atom": {"r²SCAN": -1.04, "PBEsol": -0.93, "RPBE": -0.88, "optB86b-vdW": -0.97}, "r²SCAN mean Bader charges, e": {"Ti": 1.79, "C": -1.79}, "r²SCAN chemical potentials, in eV from the pure elements'": {"Ti-rich (where C vacancies cost nothing)": {"Ti": -1.29, "C": -0.8}, "C-rich": {"Ti": -2.09, "C": 0.0}}}, "values": {"migration barrier, eV": {"r²SCAN": 2.35, "PBEsol": 2.23, "RPBE": 2.06, "optB86b-vdW": 2.23, "HSE06": 2.39}, "vacancy's formation energy, eV": {"against pure C": {"r²SCAN": 0.8, "PBEsol": 0.67, "RPBE": 0.5, "optB86b-vdW": 0.86}, "Ti-rich (where C vacancies cost nothing)": {"r²SCAN": 0.0, "PBEsol": 0.0, "RPBE": 0.0, "optB86b-vdW": 0.0}, "C-rich": {"r²SCAN": 0.8, "PBEsol": 0.67, "RPBE": 0.5, "optB86b-vdW": 0.86}}, "activation energy with equilibrium vacancies, eV": {"Ti-rich (where C vacancies cost nothing)": {"r²SCAN": 2.35, "PBEsol": 2.23, "RPBE": 2.06, "optB86b-vdW": 2.23}, "C-rich": {"r²SCAN": 2.94, "PBEsol": 2.75, "RPBE": 2.42, "optB86b-vdW": 3.04}}, "binding energy of the lowest pair, eV": {"r²SCAN": 0.21, "PBEsol": 0.15, "RPBE": 0.14, "optB86b-vdW": 0.05}, "activation energy at a fixed concentration of vacancies, eV": {"r²SCAN": 2.15, "PBEsol": 2.08, "RPBE": 1.92, "optB86b-vdW": 2.18}, "r²SCAN binding energy of a pair 5.3 Å apart, partly with the quicker settings, eV": 0.06, "the path's highest hop that moves the guest": {"in which": "the guest moves 1.91 Å", "its top over the lowest pair, eV": {"r²SCAN": 0.24, "PBEsol": 0.33, "RPBE": 0.26, "optB86b-vdW": 0.34}}, "directions": "That barrier is for travel in all three dimensions.", "agreement": "r²SCAN, PBEsol, RPBE and optB86b-vdW put the migration barrier from 2.06 to 2.35 eV, a spread of 12% of r²SCAN's value."}, "rates": {"about": "Each is log₁₀ of a rate in s⁻¹, as ν exp(−E/kT) with that functional's energy. ν is 17 THz, the frequency in a sine-shaped well of the limiting hop's r²SCAN height, length and mass. That leaves out the entropy and the number of equivalent hops, which can add two or more decades, and an error of 0.1 eV is 0.75 decades at 400 °C.", "one pair's passages over the highest saddle": {"100 °C": {"r²SCAN": -18.5, "PBEsol": -16.9, "RPBE": -14.6, "optB86b-vdW": -16.9}, "400 °C": {"r²SCAN": -4.4, "PBEsol": -3.5, "RPBE": -2.2, "optB86b-vdW": -3.5}, "800 °C": {"r²SCAN": 2.2, "PBEsol": 2.7, "RPBE": 3.5, "optB86b-vdW": 2.7}}}, "the lowest form, in r²SCAN": {"form": "The guest lies off the sites, 0.9 Å from the nearest. Empty sites: C (0.9 Å from the guest), C (2.4 Å from the guest).", "guest's nearest atoms' distances, Å": {"Ti": [2.12, 2.14, 2.14], "C": [2.29, 2.29]}, "guest's moment, μB": 0.0, "relaxation volume, Å³": 10.5, "atoms around the guest (x y z from it, Å)": "Ti 1.93 -0.61 -0.61; Ti -0.63 1.92 -0.71; Ti -0.63 -0.71 1.92; C 1.56 1.59 -0.52; C 1.56 -0.52 1.59; Ti -2.75 -0.50 -0.50; Ti -0.51 -0.50 -2.75; Ti -0.51 -2.75 -0.50; Ti 1.72 1.61 1.61; C -2.69 1.67 -0.51; C -2.69 -0.51 1.67; C 1.67 -0.53 -2.70; C 1.67 -2.70 -0.53; C -0.54 1.68 -2.71; C -0.54 -2.71 1.68"}, "the highest saddle, in r²SCAN": {"on a hop in which": "an atom of C moves 1.85 Å", "that atom's nearest atoms' distances, Å": {"Ni": [1.94], "Ti": [1.99, 2.03, 2.07], "C": [2.06]}, "guest's nearest atoms' distances, Å": {"C": [1.94], "Ti": [2.23, 2.28, 2.3, 2.36, 2.49, 2.49]}, "guest's Bader charge, e": -0.75, "guest's Bader volume, Å³": 13.6, "guest's moment, μB": 0.0, "relaxation volume, Å³": 14.1, "atoms around the guest (x y z from it, Å)": "C -1.34 -1.25 -0.62; Ti 0.36 -2.20 0.08; Ti -2.24 0.42 0.11; Ti 0.23 0.28 -2.27; Ti 0.23 0.21 2.33; Ti 2.48 0.19 0.02; Ti 0.21 2.48 0.03; C -1.92 0.11 -2.06; C 0.21 -1.98 2.15; C -1.97 0.21 2.19; C 2.39 -1.99 0.00; C -1.98 2.43 0.03; C 0.21 2.34 -2.15; C 2.36 0.17 -2.14; C 2.37 0.19 2.19; C 0.21 2.37 2.19; C 2.38 2.37 0.02"}, "path": {"about": "Energies here are r²SCAN's with the quicker settings, over form A, which is the lowest with the final ones. These hops can be repeated without end, and each round advances the guest by 1.53 Å along [1 -1 0] on average.", "forms": {"A": {"energy, eV": 0.0, "form": "The guest lies off the sites, 0.9 Å from the nearest. Empty sites: C (0.9 Å from the guest), C (2.4 Å from the guest)."}, "B": {"energy, eV": 1.5, "form": "The guest is on a site of C, 0.08 Å from its centre. Empty or shared sites: C (3.0 Å from the guest), C (3.0 Å from the guest). An atom of C (1.9 Å from the guest) lies off the sites, 1.48 Å from an atom of C."}}, "hops": [{"from": "A", "to": "B", "in which": "an atom of C moves 1.85 Å", "top, eV": 2.38}, {"from": "B", "to": "A", "in which": "an atom of C moves 1.85 Å", "top, eV": 2.38}, {"from": "A", "to": "A", "in which": "the guest moves 1.91 Å", "top, eV": 0.28}]}, "run_times": ["r²SCAN relaxation of the perfect supercell, in our DFT code (128 atoms): 61 s on 16 vCPUs (AMD EPYC).", "r²SCAN single points at the full cutoff, on the fine mesh with a search for lower electronic states, and on the coarse mesh, in our DFT code, 6 runs (127 to 128 atoms): 363 to 577 s each on 32 vCPUs (AMD EPYC).", "single points in PBEsol, RPBE, optB86b-vdW, in our DFT code, 4 runs (127 to 128 atoms): 101 to 594 s each on 8 vCPUs (AMD EPYC).", "relaxations of a reference crystal or molecule in each functional, in our DFT code, 8 runs (1 to 8 atoms): 5 to 18 s each on 8 vCPUs (AMD EPYC).", "a search for forms and paths with the learned potential PET-OMat-S 1.0, which only proposes structures (127 atoms): 1,219 s on 8 vCPUs (AMD EPYC).", "a stretch of the search for the lowest path, which is many r²SCAN relaxations and elastic bands, in our DFT code, 2 runs (127 atoms): 453 to 2,911 s each on 16 vCPUs (AMD EPYC).", "single points in HSE06, in our DFT code (127 atoms): 57 s on one H200.", "a search for single sites' forms with the learned potential PET-OMat-S 1.0, which only proposes structures, 2 runs (127 to 128 atoms): 90 to 354 s each on 4 vCPUs (AMD EPYC).", "r²SCAN relaxations of one site, in our DFT code, 2 runs (127 to 128 atoms): 51 to 220 s each on 8 vCPUs (AMD EPYC)."]}